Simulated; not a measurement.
{"formula": "K2ZrSi3O9", "space_group": "P6_3/m", "property": "point defect", "of": {"defect": "Zr on Si's site"}, "method": {"name": "DD-RSH-CAM supercell at one k-point, with the atoms held where r²SCAN left them after a search in PBEsol, and corrected for its size", "program": "VASP 6.6.1, with our DFT code for the band gap and the permittivities, and pydefect 0.10.1 for the correction"}, "notes": ["Charges from +2 to −4 were calculated, in a supercell of 90 atoms whose images lie 10.2 Å apart. There, at one mean-value k-point, away from Γ, VASP relaxed 24 defect structures with PBEsol, and then, with r²SCAN, the best at each charge that the defect held. A relaxation stops, often at its first step in the second functional, once it is predicted to gain under 4 meV more in the first or 8 meV in the second, and that gain is counted. One that runs out of steps may have up to 50 meV left. The size correction (after Kumagai and Oba) uses a static permittivity of 8.8 to 9.4 by axis.", "Where Zr has a partly filled d or f shell, its levels are less sure, since its structures and spins come from semilocal functionals, and a hybrid too can misplace such a shell.", "An electron that might trap itself beside it wasn't sought. Only the nearest neighbours are listed, so longer bonds may be left out.", "The remaining notes are on the crystal's structure and ground state.", "The gap in r²SCAN is typically 20 to 30% too narrow, by our tests."], "caution": "Some of these results are doubtful; see the notes after them.", "values": {"host_band_gap_eV": 9.13, "stable_charges": null, "transition_levels": [{"charges": "+1/0", "above_valence_band_eV": null, "below_conduction_band_eV": null}, {"charges": "0/-1", "above_valence_band_eV": 7.86, "below_conduction_band_eV": 1.26}, {"charges": "-1/-2", "above_valence_band_eV": 8.37, "below_conduction_band_eV": 0.76}, {"charges": "-2/-3", "above_valence_band_eV": 8.38, "below_conduction_band_eV": 0.75}]}, "structure": {"cell": {"a": 6.927, "c": 10.242}, "sites": [["K", "4f", "1/3", "2/3", 0.0547], ["Zr", "2b", 0, 0, 0], ["Si", "6h", 0.3859, 0.1241, 0.25], ["O", "6h", 0.4841, 0.3949, 0.25], ["O", "12i", 0.0161, 0.7611, 0.6167]], "relaxed_in": "r²SCAN", "starting_structure": "a measured one from the Crystallography Open Database"}, "ground_state": {"method": "r²SCAN", "program": "our DFT code", "energy_above_hull_meV_per_atom": 0, "magnetic_order": "none"}, "notes_on_the_results": {"notes": ["VASP then ran DD-RSH-CAM on seven of the defect's structures and on the perfect cell, with the atoms held. Those are the states that were stable in r²SCAN or might become so, with any other spin that lay lowest in PBEsol but that neither of the two could hold, and the hybrid hasn't tested any other charge. The valence-band top is the perfect cell's highest level, moved by r²SCAN's step from its k-point to the true top, and the gap of 9.1 eV is DD-RSH-CAM's by our DFT code. DD-RSH-CAM's share of exact exchange falls from 100% at short range to 37% at long range, which is the inverse of the crystal's electronic permittivity, and is half way between at 0.3 Å. Where a band edge is made of d levels whose shell isn't full, DD-RSH-CAM's gap can be far too wide: by 1 to 3 eV in the monoxides from MnO to NiO (Liu et al., 2020, J. Phys.: Condens. Matter 32, 015502). In our tests it is 0.7 eV too wide in TiO₂, whose shell is empty, and in LiCoO₂, whose cobalt has no moment, it is 6.5 eV where HSE06 gives 4.2.", "The study in r²SCAN has these doubts. At a charge of +1, but for the move of the valence-band top to HSE06's, holes are bound hardly more deeply than in the perfect crystal, if at all, and may lie on the host. So that charge isn't counted. Whether a charge more positive than 0 is stable isn't known, since that turns on an energy that this method can't give. The hybrid ran only on its structures, so a level beside a charge of +1 isn't settled here either.", "As the Fermi level rises through the gap, the defect's charge seems to go from +1 to 0, then −1, then −2, then −3. (+1/0) isn't settled, and came out 2.46 eV above the valence-band top and 6.67 eV below the conduction-band bottom. (0/−1) lies 7.86 eV above the valence-band top and 1.26 eV below the conduction-band bottom. (−1/−2) lies 8.37 eV above the valence-band top and 0.76 eV below the conduction-band bottom. (−2/−3) lies 8.38 eV above the valence-band top and 0.75 eV below the conduction-band bottom.", "Counting from the valence-band top, the study from r²SCAN's energies, in HSE06's gap of 6.7 eV, has (+1/0) at 0.92 eV; (0/−1) at 5.84 eV; (−1/−2) at 6.23 eV; (−2/−3) at 6.41 eV. That puts (+1/0) 5.76 eV, (0/−1) 0.83 eV, (−1/−2) 0.45 eV and (−2/−3) 0.27 eV below HSE06's conduction-band bottom. Not all of that study's levels are settled.", "At a charge of 0, it has 4 O at 1.95 to 2.07 Å, where Si had 4 O at 1.60 to 1.65 Å, and lies 0.6 Å off the site. At a charge of −1, with one unpaired electron and 83% of the atoms' spin on two Zr, it has 4 O at 1.99 to 2.14 Å, where Si had 4 O at 1.60 to 1.65 Å, and lies 0.6 Å off the site. At a charge of +1, with one unpaired electron and 75% of the atoms' spin on one O, it has 5 O at 1.94 to 2.35 Å, where Si had 4 O at 1.60 to 1.65 Å, and lies 0.8 Å off the site. At a charge of −2, it has 4 O at 1.95 to 2.17 Å, where Si had 4 O at 1.60 to 1.65 Å, and lies 0.7 Å off the site. At a charge of −3, with one unpaired electron and 73% of the atoms' spin on two Zr, it has 4 O at 2.03 to 2.18 Å, where Si had 4 O at 1.60 to 1.65 Å, and lies 0.6 Å off the site, and one Si atom has moved 1.0 Å towards the defect's site.", "At a charge of +1, DD-RSH-CAM leaves a force of 3.2 eV/Å, net of any in the perfect cell, on an atom, so that state might gain up to some tenths of an eV by relaxing.", "The charge −2 is stable by only 0.01 eV, which is within this method's error, so it may not be stable at all. In the study in r²SCAN, the last electron at a charge of −1, −2 and −3 is bound hardly more deeply, if at all, than one that traps itself in the perfect crystal, which gains 0.80 eV with its self-interaction avoided. So it may belong or pass to the host, and those charges may not be stable."], "on_the_method": {"known_error": "This sort of defect wasn't checked systematically, but donors' levels deeper than 0.1 eV were 0.4 eV from measured ones on average, and anion vacancies' 0.2 eV."}}, "run_times": {"this_property": ["Our DFT code, r²SCAN DFPT permittivity and Born charges with their ground state (30 atoms, 48 k-points, further k-points of its own for the field's response): 18 s on 16 vCPUs (AMD EPYC).", "Our DFT code, RPA@r²SCAN dielectric matrix at one q-point with its ground state (30 atoms, 4 k-points, 1,775 empty bands, 150 eV screening cutoff): 75 s on 16 vCPUs (Intel Xeon).", "Our DFT code, DD-RSH-CAM single point (30 atoms, 18 k-points): 1.8 min on 16 vCPUs (Intel Xeon).", "Our DFT code, DD-RSH-CAM's screened stand-in single point with band energies (30 atoms, 18 k-points, bands at 1 k-point): 1.7 min on 16 vCPUs (Intel Xeon).", "Our DFT code, r²SCAN single point (30 atoms, 48 k-points): 14 s on 4 vCPUs (Intel Xeon 6975P-C).", "Our DFT code, HSE06 single point with band energies (30 atoms, 18 k-points, bands at 1 k-point): 97 s on 16 vCPUs (Intel Xeon).", "Our DFT code, r²SCAN single point with band energies (30 atoms, 75 k-points, bands at 4 k-points): 9 s on 16 vCPUs (Intel Xeon).", "Our DFT code, r²SCAN DFPT Γ-point phonons, permittivity and Born charges with their ground state (30 atoms, 48 k-points, further k-points of its own for the field's response): 2.6 min on 16 vCPUs (Intel Xeon).", "pydefect, finite-size charge corrections, 33 runs: 2 to 3 s each on 4 vCPUs, summing to 87 s.", "Its runs, timed or not, include those on the perfect crystal, and the semilocal search for the defect's structures."]}}